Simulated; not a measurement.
{"formula": "Zn2TiF8", "space_group": "C2/m", "property": "orbital make-up of the electronic states", "method": {"name": "r²SCAN, with Löwdin's projections of the states", "program": "our DFT code", "known_error": "In our tests on 61 crystals, our DFT code and VASP agreed within 0.05 eV on a centre and 1 point on a share nine times in ten, but another choice of orbitals often changes a share by 10 to 60% of itself, and typically moves a centre by 0.1 eV, or by 0.3 for an early metal's d and 0.7 for a metal's p."}, "notes": ["Our DFT code projects the states on free atoms' orbitals, made orthogonal by Löwdin's method, and our own script averages over energy, so counts and shares are approximate.", "A shell's centre is the mean energy of the middle 80% of its filled states, over all its element's atoms, and its marks are the means around their 10% and 90% points. Its count includes its share of the bonds, so a formally empty shell has one too.", "What a shell has below the lowest energy that is counted, as in the 2s bands of N, O and F, is left out, so its count can be short.", "In our tests against measurement (in arXiv:1505.05245 and arXiv:2007.11150), r²SCAN put the d states of Zn and Cd 1.6 to 3.2 eV too high.", "Energies are from the valence-band top, and states are counted down to −12 eV, or −17 for Zn 3d. A shell may have gaps between its marks, so its centre is a mean and needn't be a level. Weight in a distant band can pull a mark far out, and the centre too.", "The shares of the highest filled and the lowest empty state are means over any states that are degenerate with them. Those within 0.3 eV can differ, since a flatter band nearby can outweigh that state.", "The rest of the states lies in shells that aren't named, such as most elements' outer s, or in no orbital, as between the atoms. Most metals' empty p shells aren't projected on, so their neighbours' counts and shares take in part of that weight.", "The remaining notes are on the crystal's structure and ground state.", "The gap of a halide in r²SCAN is typically 25 to 35% too narrow, by our tests."], "structure": {"cell": {"a": 9.083, "b": 6.737, "c": 4.235, "beta": 92.5}, "sites": [["Zn", "4i", 0.3784, 0, 0.7343], ["Ti", "2a", 0, 0, 0], ["F", "4i", 0.164, 0, 0.7459], ["F", "4i", 0.4006, 0, 0.2475], ["F", "8j", 0.0971, 0.1995, 0.2355]], "relaxed_in": "r²SCAN", "starting_structure": "a calculated one from the Alexandria database"}, "values": {"filled_shells": {"Zn 3d": {"electrons_per_atom": 10.0, "centre_eV": -2.82, "lower_mark_eV": -4.5, "upper_mark_eV": -0.8}, "Ti 3d": {"electrons_per_atom": 1.7, "centre_eV": -3.81, "lower_mark_eV": -5.2, "upper_mark_eV": -1.8}, "F 2p": {"electrons_per_atom": 5.6, "centre_eV": -2.55, "lower_mark_eV": -4.7, "upper_mark_eV": -0.8}}, "shares_within_0.3_eV_of_the_valence_band_top_percent": {"F 2p": 63, "Zn 3d": 36, "the rest": 1}, "shares_within_0.3_eV_of_the_conduction_band_bottom_percent": {"Ti 3d": 81, "F 2p": 15, "the rest": 4}, "shares_of_the_highest_filled_state_percent": {"F 2p": 64, "Zn 3d": 35, "the rest": 1}, "shares_of_the_lowest_empty_state_percent": {"Ti 3d": 80, "F 2p": 13, "the rest": 7}}, "ground_state": {"method": "r²SCAN", "program": "our DFT code", "energy_above_hull_meV_per_atom": 59, "magnetic_order": "none"}, "run_times": {"this_property": ["Our DFT code, r²SCAN single point with density of states (11 atoms, 150 k-points, 1,300-point k-mesh for the density of states): 14 s on 16 vCPUs (AMD EPYC)."]}}